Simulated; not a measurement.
{"formula": "Ba5RhBr5", "space_group": "C2/m", "property": "Bader charges", "method": {"name": "r²SCAN+rVV10, with Bader's analysis of the density", "program": "our DFT code", "known_error": "In our tests on over 100 crystals, our DFT code's and VASP's mean charges of an element differed by 0.01 e in the median, and by about 0.3 e at most, in perchlorates, where our DFT code's match a calculation with all the electrons."}, "notes": ["Sites are numbered by element in the order of the structure's list, and are given only where an element's atoms differ by 0.05 e or more.", "A Bader charge is not an oxidation state: in a salt it's usually smaller, and in an alloy it also counts how the atoms share the space.", "Our own script averages the atoms' charges, and gives any maximum of the density on a bond between two like atoms of a non-metal or metalloid to those atoms.", "The remaining notes are on the crystal's structure and ground state.", "r²SCAN+rVV10 can choose the wrong magnetic order, or give one to a crystal that really has none."], "caution": "The crystal's structure or ground state is in some doubt; see the notes after the results.", "values": {"mean_charges_e": {"Ba": 1.29, "Rh": -2.24, "Br": -0.84}, "charges_of_unlike_sites_e": {"Ba1": 1.26, "Ba2": 1.35, "Ba3": 1.24}, "mean_basin_volumes_Å3": {"Ba": 30.7, "Rh": 48.2, "Br": 44.2}}, "structure": {"cell": {"a": 15.11, "b": 6.576, "c": 9.315, "beta": 107.12}, "sites": [["Ba", "2a", 0, 0, 0], ["Ba", "4i", 0.3467, 0, 0.6862], ["Ba", "4i", 0.3639, 0, 0.1519], ["Rh", "2b", 0, 0.5, 0], ["Br", "2d", 0, 0.5, 0.5], ["Br", "4i", 0.1777, 0, 0.8461], ["Br", "4i", 0.1928, 0, 0.333]], "relaxed_in": "r²SCAN+rVV10", "starting_structure": "a calculated one from the Alexandria database"}, "ground_state": {"method": "r²SCAN+rVV10", "program": "our DFT code", "energy_above_hull_meV_per_atom": 44, "magnetic_order": "antiferromagnetic"}, "notes_on_the_results": {"notes": ["The basins leave out 4% of the cell, where the density is under 0.001 electrons per bohr³.", "The remaining notes are on the crystal's structure and ground state.", "In its magnetic order, a distortion strains the crystal by up to 0.2% and shifts atoms by up to 0.01 Å, which is averaged out in the structure that is given.", "In r²SCAN+rVV10, a gap as narrow as this crystal's is often half the real one, or less."]}, "run_times": {"this_property": ["Our DFT code, r²SCAN+rVV10 single point with Bader charges (22 atoms, 48 k-points, spin-polarised): 73 s on 16 vCPUs (Intel Xeon)."]}}